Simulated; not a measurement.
{"formula": "LaNiSb2", "space_group": "P4/nmm", "property": "surface energy and work function", "of": {"face": "(0 0 1)", "termination": "half a plane of Sb, with La at 2.60 Å beneath it as cut"}, "method": {"name": "r²SCAN on a slab", "program": "dft", "known_error": "In our r²SCAN tests, work functions were 0.2 eV too low on average and up to 0.7 (37 faces of 16 crystals), and five elements' mean surface energies within 21% of measurement; compounds' are untested."}, "notes": ["The surface stress is rough: in our test on one face of a metal, it went from 0.8 to 1.9 N/m with the mesh and the thickness.", "The cut leaves half of one plane on each side, and a face that ends in a whole plane can have very different values.", "The cut breaks 20.5 La–Sb (3.41 Å) and 10.2 Sb–Sb (3.13 Å) bonds per nm², for the two new faces together.", "The slab is bare and stoichiometric. A learned potential (PET-OMat) chose its cut and starting positions, from which r²SCAN relaxed it. A reconstruction may have been missed, and no other thickness was tried.", "The values leave out spin–orbit coupling."], "values": {"surface_energy_J_per_m2": 0.82, "work_function_eV": 4.75, "tensile_surface_stress_averaged_over_directions_N_per_m": 0.3, "outer_atoms_move_out_from_slab_middle_A": {"Sb": {"least": -0.18, "greatest": 0.11}}}, "structure": {"origin_choice": 2, "cell": {"a": 4.421, "c": 10.089}, "sites": [["La", "2c", 0.25, 0.25, 0.2426], ["Ni", "2a", 0.75, 0.25, 0], ["Sb", "2b", 0.75, 0.25, 0.5], ["Sb", "2c", 0.25, 0.25, 0.8765]], "relaxed_in": "r²SCAN", "starting_structure": "a calculated one from the Materials Project", "slab": {"atoms": 32, "thickness_A": 20.2, "surface_cell": {"a": 4.42, "b": 8.84, "gamma": 90.0}}}, "ground_state": {"method": "r²SCAN", "program": "dft", "energy_above_hull_meV_per_atom": 43, "magnetic_order": "none"}, "notes_on_the_results": {"notes": ["Another cut of this face gives 0.94 J/m², as the mean of its two sides."]}, "run_times": {"this_property": ["The learned potential PET-OMat, first guess at the structure, which DFT may not use (8 atoms): 10 s on 4 vCPUs (AMD EPYC).", "The learned potential PET-OMat, screening and relaxations of candidate slabs, 3 runs (at most 112 atoms): from 26 s (1 face) to 4.8 min (12 faces) on 16 vCPUs, summing to 6.3 min.", "r²SCAN relaxation in a fixed cell, 4 runs (cell with vacuum): from 21 s (16 atoms, 81 k-points, 5 steps) to 85 s (32 atoms, 45 k-points, 6 steps) on 16 vCPUs (AMD EPYC), summing to 3.5 min.", "r²SCAN single point, 5 runs: from 17 s (16 atoms, 169 k-points, cell with vacuum) to 55 s (32 atoms, 91 k-points, cell with vacuum) on 16 vCPUs (AMD EPYC), summing to 2.9 min.", "r²SCAN single point, 3 runs (8 atoms): from 23 s (1,183 k-points) to 55 s (1,105 k-points) on 4 vCPUs (AMD EPYC), summing to 2.2 min.", "Together these used 3.6 vCPU-hours.", "These runs were for 4 cuts of its faces together."]}}